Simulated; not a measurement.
{"formula": "Rh3Bi2S2", "space_group": "C2/m", "property": "Seebeck coefficient against doping and temperature", "of": {"carriers": "holes"}, "method": {"name": "Boltzmann equation at a constant relaxation time, on r²SCAN's bands with spin–orbit coupling", "program": "The DFT code and BoltzTraP2 26.3.1", "known_error": "In our tests on six undoped semimetals at 300 K, it had the wrong sign in four, and missed the measured coefficients by 9 to 177 μV/K. In later tests with the DFT code on ScAs and WSi₂, whose bands overlap by over 1 eV, it had the right signs, and missed their small coefficients by up to 7 μV/K. Our only test on a doped crystal whose bands overlap by over 0.1 eV in r²SCAN was Cu₃SbSe₄, which is really a semiconductor, and there it missed measured coefficients by up to 340 μV/K."}, "notes": ["Each mass is that of one parabolic band with as many holes and the same conductivity or Seebeck coefficient. Those are of the holes alone, and count the undoped crystal's own among them.", "The values without an axis are for grains of all orientations side by side. In so low a symmetry the axes are the conductivity's principal ones, which are found anew at each doping and temperature.", "While one sign of carrier conducts, the coefficient depends on how the relaxation time changes with energy, and not on its length. The second set of values has scattering in proportion to the density of states, which in doped crystals missed measurements by more, nearly always falling short, and sometimes had the wrong sign. Among undoped semimetals it had the measured sign in CoSi, NbP, NbAs, TaAs and ScAs, but on r²SCAN's bands not in Fe₂VAl.", "Doping only moves the Fermi level in the static crystal's bands, which is crude at 10²¹ per cm³. Phonon drag and polarons are left out, and whether the crystal can be so doped or so heated isn't calculated."], "caution": "Some of these results are doubtful; see the notes after them.", "values": {"net_doping_per_cm3": [1e+18, 1e+19, 1e+20, 1e+21], "seebeck_coefficient_microvolt_per_K": {"300 K": [5, 5, 5, 2], "600 K": [4, 4, 4, 0], "900 K": [1, 1, 1, -3]}, "seebeck_coefficient_with_scattering_by_density_of_states_microvolt_per_K": {"300 K": [-4, -3, -3, 2], "600 K": [-14, -14, -14, -11], "900 K": [-18, -18, -19, -22]}, "seebeck_coefficient_by_axis_microvolt_per_K": {"best conducting": {"300 K": [14, 14, 14, 8], "600 K": [16, 16, 16, 11], "900 K": [14, 14, 14, 10]}, "second": {"300 K": [6, 6, 6, 5], "600 K": [6, 6, 6, 2], "900 K": [3, 3, 2, -2]}, "third": {"300 K": [-13, -13, -14, -20], "600 K": [-20, -20, -21, -25], "900 K": [-26, -26, -27, -29]}}, "conductivity_over_relaxation_time_1e18_per_ohm_m_s": {"300 K": [82, 82, 82, 84], "600 K": [81, 81, 81, 82], "900 K": [79, 79, 79, 80]}, "conductivity_over_relaxation_time_by_axis_1e18_per_ohm_m_s": {"best conducting": {"300 K": [100, 100, 100, 110], "600 K": [99, 99, 99, 100], "900 K": [97, 97, 98, 100]}, "second": {"300 K": [90, 90, 91, 94], "600 K": [90, 90, 90, 92], "900 K": [88, 88, 88, 88]}, "third": {"300 K": [55, 55, 55, 49], "600 K": [54, 54, 53, 49], "900 K": [53, 53, 53, 49]}}, "undoped_seebeck_coefficient_microvolt_per_K": {"300 K": 5, "600 K": 4, "900 K": 1}, "undoped_seebeck_coefficient_with_scattering_by_density_of_states_microvolt_per_K": {"300 K": -4, "600 K": -14, "900 K": -18}, "undoped_seebeck_coefficient_by_axis_microvolt_per_K": {"best conducting": {"300 K": 14, "600 K": 16, "900 K": 14}, "second": {"300 K": 6, "600 K": 6, "900 K": 3}, "third": {"300 K": -13, "600 K": -20, "900 K": -26}}, "undoped_conductivity_over_relaxation_time_1e18_per_ohm_m_s": {"300 K": 82, "600 K": 81, "900 K": 79}, "undoped_conductivity_over_relaxation_time_by_axis_1e18_per_ohm_m_s": {"best conducting": {"300 K": 100, "600 K": 99, "900 K": 97}, "second": {"300 K": 90, "600 K": 90, "900 K": 88}, "third": {"300 K": 55, "600 K": 54, "900 K": 53}}, "undoped_carriers_of_each_sign_per_cm3": {"300 K": 1.3e+21, "600 K": 1.4e+21, "900 K": 1.5e+21}, "fermi_level_below_the_valence_band_top_eV": {"300 K": [0.21, 0.21, 0.22, 0.26], "600 K": [0.21, 0.21, 0.21, 0.26], "900 K": [0.2, 0.2, 0.21, 0.25]}, "conductivity_mass_in_electron_masses": {"300 K": [0.97, 0.98, 0.99, 1.1], "600 K": [1.1, 1.1, 1.1, 1.3], "900 K": [1.3, 1.3, 1.3, 1.5]}, "seebeck_mass_in_electron_masses": {"300 K": [1.7, 1.7, 1.7, 1.4], "600 K": [1.6, 1.6, 1.6, 1.4], "900 K": [1.5, 1.5, 1.4, 1.3]}, "highest_power_factor_over_relaxation_time_1e10_W_per_m_K2_s": {"300 K": 0.22, "600 K": 0.15, "900 K": 0.0066}, "doping_at_that_power_factor_per_cm3": {"300 K": 1e+17, "600 K": 1e+17, "900 K": 1e+17}, "seebeck_coefficient_at_that_power_factor_microvolt_per_K": {"300 K": 5, "600 K": 4, "900 K": 1}, "overlap_of_these_bands_eV": 0.5}, "structure": {"cell": {"a": 11.357, "b": 8.442, "c": 7.993, "beta": 132.8}, "sites": [["Rh", "4e", 0.25, 0.25, 0], ["Rh", "4g", 0, 0.2275, 0], ["Rh", "4i", 0.2336, 0, 0.7469], ["Bi", "4i", 0.0037, 0, 0.2514], ["Bi", "4i", 0.4874, 0, 0.2237], ["S", "8j", 0.2259, 0.2689, 0.6918]], "relaxed_in": "r²SCAN", "starting_structure": "a calculated one from the Materials Project"}, "ground_state": {"method": "r²SCAN", "program": "dft", "energy_above_hull_meV_per_atom": 11, "magnetic_order": "none"}, "notes_on_the_results": {"notes": ["The undoped crystal's own electrons and holes change the coefficient by 10 μV/K or more up to 10²¹ per cm³ at 300 K, up to 10²¹ at 600 K and up to 10²¹ at 900 K, and the second set's often at heavier doping and lower temperature too. Those values, of which some even have their sign reversed, hang on the overlap, and on giving electrons and holes the same relaxation time. r²SCAN can close a real gap.", "The bands have an overlap of 0.50 eV, against an overlap of 0.81 eV without spin–orbit coupling. A narrow gap or an overlap can change much with the method, and these results with it.", "Within 0.3 eV of their top, the valence bands have maxima at a point near k = (0.04, 0.24, 0.37) (4 valleys), at Γ (one valley, 0.06 eV lower), at a point near k = (1, 0.44, −0.47) (2 valleys, 0.11 eV lower) and at a point near k = (0, 0.31, 0.5) (2 valleys, 0.30 eV lower). Here k is in the reciprocal axes of the conventional cell. Valleys with a barrier of under 15 meV between them count as one.", "BoltzTraP2 interpolated the bands from 810 k-points that symmetry leaves distinct, and misses further points in and around the overlap by about 4 meV.", "If the real crystal has a gap, even HSE06 may leave it too narrow or closed, since the structure was relaxed without one, which can move the bonds that set it.", "The undoped values hang on the overlap, and the coefficient above all on the assumption that electrons and holes have the same relaxation time. At 300, 600 and 900 K the two sets disagree even in its sign, so the bands alone don't settle it.", "The highest power factor is sought among the dopings of 10¹⁷ to 10²¹ per cm³ that give the coefficient the carriers' own sign, and leave the Fermi level within 0.5 eV of the overlap. At 300, 600 and 900 K it is still rising at one of those limits. At 300, 600 and 900 K its coefficient is under 100 μV/K in size, so the carriers' own conduction of heat would leave a poor thermoelectric.", "The remaining notes are on the crystal's structure and ground state.", "Spin–orbit coupling takes the ground state's density of states at the Fermi level from 0.30 to 0.38 per eV per atom."]}, "run_times": {"this_property": ["r²SCAN+SOC single point with band energies, 7 runs (14 atoms, 192 k-points): from 46 s (bands at 48 k-points) to 1.8 min (bands at 147 k-points) on 16 vCPUs (AMD EPYC), summing to 9.2 min.", "BoltzTraP2, band interpolation and Boltzmann transport (14 atoms, 16 bands, 810 irreducible k-points): 35 s on 4 vCPUs (Intel Xeon).", "BoltzTraP2, band interpolation and search for valleys (14 atoms, 16 bands, 810 irreducible k-points): 26 s on 4 vCPUs (Intel Xeon).", "Together these used 2.5 vCPU-hours."]}}